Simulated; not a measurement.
{"material": "amorphous Ga₀.₉Sr₀.₁O₁.₄₅ on GaN", "family": "amorphous insulators on GaN and silicon carbide", "design": {"channel": "GaN", "host": "Ga", "guest": "Sr", "share": 0.1, "nitrogen": 0}, "what": "one periodic stack of amorphous Ga₀.₉Sr₀.₁O₁.₄₅ and GaN(0001), with two interfaces", "formula": "Ga166Sr5H18N120O83", "method": "Quenched from the melt with the learned potential PET-MAD, and partly relaxed in r²SCAN with the channel's inner planes held. The barriers use this stack's line-up, HSE06 edges for the channel, and dielectric-dependent PBE0 edges for the vibrating glass. The channel is two mirrored halves, whose backs are capped with hydrogen and face each other across a gap.", "check_against_measurements": {"summary": "Barriers for holes were compared with 18 photoemission values from three groups, mostly of simple oxides on GaN. A change of insulator within one group's values was 0.63 eV off, against 1.03 eV for predicting no change, but among the metal oxides alone it was hardly better than predicting no change. Barriers for electrons failed the same check (1.6 eV off, no better than no change), and oxynitrides, the interface's own dipole and the other properties are unchecked.", "properties": {"barrier for holes": {"bar": "missed, with an error in a change of 0.63 eV, where 0.5 was allowed and predicting no change gives 1.03", "least_change_taken_as_resolved": "0.65 eV"}}, "failed": {"barrier for electrons": "an error in a change of 1.63 eV, against a bar of 0.50 and 1.60 for predicting no change"}}, "known_limit": "Against 12 measured cases on GaN and SiC, ten of this method's conduction edges were within about 0.8 eV, as often high as low. MgO's was about 3 eV too low, and that of an oxide of Al and Ti 1.5 eV too high. So a change in the barrier for electrons between insulators was no better than predicting none.", "caveats": ["By our own rule, a cell is partly crystallised if its cations' strongest Bragg peak is over half a perfect crystal's. Glassy ones have 0.15 to 0.4 of it, and some lie between.", "The hybrid's gaps of these glasses can miss those of real films by about 2 eV either way. Silica's is 9.9 eV against a measured 8.9 (Afanas'ev and Stesmans, 2000), and MgO's barriers on GaN are 2.3 eV for holes and 0.1 for electrons, against a measured 1.2 and 2.8 (Supardan and colleagues, 2019)."], "against_photoemission": "This very pair wasn't compared. In the check's Ga₂O₃ on GaN, the insulator's conduction edge over the channel's valence edge is 0.38 eV below one group's measured value, and the barrier for holes is within 0.1 eV of one group's measured value. This design may miss by another amount.", "quench_ps": 13.8, "partly_crystallised": false, "strongest_bragg_peak_of_the_cations": 0.219, "barriers_ev": {"electrons": 0.197, "holes": 1.535}, "r2scan_gap_at_one_k_point_ev": 2.306, "largest_force_left_ev_angstrom": 0.095, "structure_from_learned_potential": {"lattice_angstrom": [[9.567, 5.524, 0.0], [-9.567, 5.524, 0.0], [0.0, 0.0, 46.385]], "sites_fractional": [["Ga", 0.003, 0.4984, 0.6038], ["Ga", 0.1671, 0.8305, 0.6049], ["Ga", 0.0022, 0.9963, 0.607], ["Ga", 0.1662, 0.3301, 0.603], ["Ga", 0.3343, 0.6682, 0.6058], ["Ga", 0.3324, 0.1657, 0.6056], ["Ga", 0.5002, 0.4992, 0.6049], ["Ga", 0.6642, 0.8293, 0.6073], ["Ga", 0.5025, 1.0, 0.6039], ["Ga", 0.6649, 0.3291, 0.6025], ["Ga", 0.8339, 0.6603, 0.6023], ["Ga", 0.8352, 0.1706, 0.6067], ["N", 0.1679, 0.665, 0.5906], ["N", 0.3337, 0.9995, 0.5918], ["N", 0.1651, 0.1615, 0.5909], ["N", 0.3334, 0.5004, 0.5916], ["N", 0.5019, 0.8319, 0.5911], ["N", 0.498, 0.3313, 0.5907], ["N", 0.6681, 0.6665, 0.5914], ["N", 0.834, 0.9991, 0.5944], ["N", 0.6689, 0.165, 0.5901], ["N", 0.8343, 0.4948, 0.5898], ["N", 0.9997, 0.8316, 0.591], ["N", 0.0003, 0.3317, 0.5902], ["Ga", 0.1674, 0.6666, 0.5489], ["Ga", 0.3334, 0.0002, 0.5494], ["Ga", 0.1663, 0.1654, 0.5491], ["Ga", 0.3333, 0.5005, 0.5492], ["Ga", 0.5007, 0.833, 0.5492], ["Ga", 0.4993, 0.3329, 0.5489], ["Ga", 0.6665, 0.6671, 0.5491], ["Ga", 0.8337, 0.0, 0.5505], ["Ga", 0.6674, 0.1662, 0.5486], ["Ga", 0.8339, 0.4993, 0.5481], ["Ga", 0.0006, 0.834, 0.549], ["Ga", 0.9992, 0.3328, 0.5487], ["N", 0.0, 0.5, 0.5351], ["N", 0.1667, 0.8333, 0.5351], ["N", 0.0, 0.0, 0.5351], ["N", 0.1667, 0.3333, 0.5351], ["N", 0.3333, 0.6667, 0.5351], ["N", 0.3333, 0.1667, 0.5351], ["N", 0.5, 0.5, 0.5351], ["N", 0.6667, 0.8333, 0.5351], ["N", 0.5, 0.0, 0.5351], ["N", 0.6667, 0.3333, 0.5351], ["N", 0.8333, 0.6667, 0.5351], ["N", 0.8333, 0.1667, 0.5351], ["Ga", 0.0, 0.5, 0.4929], ["Ga", 0.1667, 0.8333, 0.4929], ["Ga", 0.0, 0.0, 0.4929], ["Ga", 0.1667, 0.3333, 0.4929], ["Ga", 0.3333, 0.6667, 0.4929], ["Ga", 0.3333, 0.1667, 0.4929], ["Ga", 0.5, 0.5, 0.4929], ["Ga", 0.6667, 0.8333, 0.4929], ["Ga", 0.5, 0.0, 0.4929], ["Ga", 0.6667, 0.3333, 0.4929], ["Ga", 0.8333, 0.6667, 0.4929], ["Ga", 0.8333, 0.1667, 0.4929], ["N", 0.1667, 0.6667, 0.4791], ["N", 0.3333, 1.0, 0.4791], ["N", 0.1667, 0.1667, 0.4791], ["N", 0.3333, 0.5, 0.4791], ["N", 0.5, 0.8333, 0.4791], ["N", 0.5, 0.3333, 0.4791], ["N", 0.6667, 0.6667, 0.4791], ["N", 0.8333, 1.0, 0.4791], ["N", 0.6667, 0.1667, 0.4791], ["N", 0.8333, 0.5, 0.4791], ["N", 0.0, 0.8333, 0.4791], ["N", 1.0, 0.3333, 0.4791], ["Ga", 0.1667, 0.6667, 0.4369], ["Ga", 0.3333, 1.0, 0.4369], ["Ga", 0.1667, 0.1667, 0.4369], ["Ga", 0.3333, 0.5, 0.4369], ["Ga", 0.5, 0.8333, 0.4369], ["Ga", 0.5, 0.3333, 0.4369], ["Ga", 0.6667, 0.6667, 0.4369], ["Ga", 0.8333, 1.0, 0.4369], ["Ga", 0.6667, 0.1667, 0.4369], ["Ga", 0.8333, 0.5, 0.4369], ["Ga", 0.0, 0.8333, 0.4369], ["Ga", 1.0, 0.3333, 0.4369], ["N", 0.0, 0.5, 0.4231], ["N", 0.1667, 0.8333, 0.4231], ["N", 0.0, 0.0, 0.4231], ["N", 0.1667, 0.3333, 0.4231], ["N", 0.3333, 0.6667, 0.4231], ["N", 0.3333, 0.1667, 0.4231], ["N", 0.5, 0.5, 0.4231], ["N", 0.6667, 0.8333, 0.4231], ["N", 0.5, 0.0, 0.4231], ["N", 0.6667, 0.3333, 0.4231], ["N", 0.8333, 0.6667, 0.4231], ["N", 0.8333, 0.1667, 0.4231], ["Ga", 0.0, 0.5, 0.3809], ["Ga", 0.1667, 0.8333, 0.3809], ["Ga", 0.0, 0.0, 0.3809], ["Ga", 0.1667, 0.3333, 0.3809], ["Ga", 0.3333, 0.6667, 0.3809], ["Ga", 0.3333, 0.1667, 0.3809], ["Ga", 0.5, 0.5, 0.3809], ["Ga", 0.6667, 0.8333, 0.3809], ["Ga", 0.5, 0.0, 0.3809], ["Ga", 0.6667, 0.3333, 0.3809], ["Ga", 0.8333, 0.6667, 0.3809], ["Ga", 0.8333, 0.1667, 0.3809], ["N", 0.1667, 0.6667, 0.3671], ["N", 0.3333, 1.0, 0.3671], ["N", 0.1667, 0.1667, 0.3671], ["N", 0.3333, 0.5, 0.3671], ["N", 0.5, 0.8333, 0.3671], ["N", 0.5, 0.3333, 0.3671], ["N", 0.6667, 0.6667, 0.3671], ["N", 0.8333, 1.0, 0.3671], ["N", 0.6667, 0.1667, 0.3671], ["N", 0.8333, 0.5, 0.3671], ["N", 0.0, 0.8333, 0.3671], ["N", 1.0, 0.3333, 0.3671], ["H", 0.3333, 1.0, 0.3451], ["H", 0.1667, 0.1667, 0.3451], ["H", 0.3333, 0.5, 0.3451], ["H", 0.5, 0.8333, 0.3451], ["H", 0.6667, 0.6667, 0.3451], ["H", 0.6667, 0.1667, 0.3451], ["H", 0.8333, 0.5, 0.3451], ["H", 0.0, 0.8333, 0.3451], ["H", 1.0, 0.3333, 0.3451], ["Ga", 0.0026, 0.4964, 0.0017], ["Ga", 0.1722, 0.8327, 1.0], ["Ga", 0.0042, 0.9983, 0.9978], ["Ga", 0.1667, 0.3303, 0.0019], ["Ga", 0.3348, 0.668, 0.9976], ["Ga", 0.3386, 0.1651, 0.0004], ["Ga", 0.4984, 0.4965, 0.9972], ["Ga", 0.668, 0.8324, 0.0007], ["Ga", 0.5006, 0.9989, 0.9982], ["Ga", 0.667, 0.3275, 0.9999], ["Ga", 0.83, 0.6596, 0.999], ["Ga", 0.8341, 0.1641, 0.0019], ["N", 0.1687, 0.6641, 0.0142], ["N", 0.3372, 0.9999, 0.0143], ["N", 0.1698, 0.1636, 0.0138], ["N", 0.3352, 0.5008, 0.0123], ["N", 0.4998, 0.8328, 0.013], ["N", 0.5031, 0.3348, 0.0134], ["N", 0.6653, 0.662, 0.013], ["N", 0.8379, 0.9974, 0.0137], ["N", 0.6653, 0.1623, 0.0141], ["N", 0.8334, 0.4963, 0.0131], ["N", 0.9984, 0.8277, 0.012], ["N", 0.001, 0.3301, 0.0155], ["Ga", 0.1676, 0.6668, 0.0558], ["Ga", 0.3344, 0.0005, 0.0559], ["Ga", 0.1668, 0.1656, 0.0558], ["Ga", 0.3343, 0.5009, 0.0551], ["Ga", 0.4991, 0.8332, 0.0553], ["Ga", 0.5005, 0.3343, 0.0555], ["Ga", 0.6661, 0.6656, 0.0553], ["Ga", 0.8345, 0.9993, 0.0557], ["Ga", 0.6657, 0.1655, 0.0559], ["Ga", 0.8331, 0.4998, 0.0557], ["Ga", 0.9998, 0.8328, 0.0549], ["Ga", 0.0, 0.333, 0.0568], ["N", 0.0, 0.5, 0.0698], ["N", 0.1667, 0.8333, 0.0698], ["N", 0.0, 0.0, 0.0698], ["N", 0.1667, 0.3333, 0.0698], ["N", 0.3333, 0.6667, 0.0698], ["N", 0.3333, 0.1667, 0.0698], ["N", 0.5, 0.5, 0.0698], ["N", 0.6667, 0.8333, 0.0698], ["N", 0.5, 0.0, 0.0698], ["N", 0.6667, 0.3333, 0.0698], ["N", 0.8333, 0.6667, 0.0698], ["N", 0.8333, 0.1667, 0.0698], ["Ga", 0.0, 0.5, 0.112], ["Ga", 0.1667, 0.8333, 0.112], ["Ga", 0.0, 0.0, 0.112], ["Ga", 0.1667, 0.3333, 0.112], ["Ga", 0.3333, 0.6667, 0.112], ["Ga", 0.3333, 0.1667, 0.112], ["Ga", 0.5, 0.5, 0.112], ["Ga", 0.6667, 0.8333, 0.112], ["Ga", 0.5, 0.0, 0.112], ["Ga", 0.6667, 0.3333, 0.112], ["Ga", 0.8333, 0.6667, 0.112], ["Ga", 0.8333, 0.1667, 0.112], ["N", 0.1667, 0.6667, 0.1258], ["N", 0.3333, 1.0, 0.1258], ["N", 0.1667, 0.1667, 0.1258], ["N", 0.3333, 0.5, 0.1258], ["N", 0.5, 0.8333, 0.1258], ["N", 0.5, 0.3333, 0.1258], ["N", 0.6667, 0.6667, 0.1258], ["N", 0.8333, 1.0, 0.1258], ["N", 0.6667, 0.1667, 0.1258], ["N", 0.8333, 0.5, 0.1258], ["N", 0.0, 0.8333, 0.1258], ["N", 1.0, 0.3333, 0.1258], ["Ga", 0.1667, 0.6667, 0.168], ["Ga", 0.3333, 1.0, 0.168], ["Ga", 0.1667, 0.1667, 0.168], ["Ga", 0.3333, 0.5, 0.168], ["Ga", 0.5, 0.8333, 0.168], ["Ga", 0.5, 0.3333, 0.168], ["Ga", 0.6667, 0.6667, 0.168], ["Ga", 0.8333, 1.0, 0.168], ["Ga", 0.6667, 0.1667, 0.168], ["Ga", 0.8333, 0.5, 0.168], ["Ga", 0.0, 0.8333, 0.168], ["Ga", 1.0, 0.3333, 0.168], ["N", 0.0, 0.5, 0.1818], ["N", 0.1667, 0.8333, 0.1818], ["N", 0.0, 0.0, 0.1818], ["N", 0.1667, 0.3333, 0.1818], ["N", 0.3333, 0.6667, 0.1818], ["N", 0.3333, 0.1667, 0.1818], ["N", 0.5, 0.5, 0.1818], ["N", 0.6667, 0.8333, 0.1818], ["N", 0.5, 0.0, 0.1818], ["N", 0.6667, 0.3333, 0.1818], ["N", 0.8333, 0.6667, 0.1818], ["N", 0.8333, 0.1667, 0.1818], ["Ga", 0.0, 0.5, 0.224], ["Ga", 0.1667, 0.8333, 0.224], ["Ga", 0.0, 0.0, 0.224], ["Ga", 0.1667, 0.3333, 0.224], ["Ga", 0.3333, 0.6667, 0.224], ["Ga", 0.3333, 0.1667, 0.224], ["Ga", 0.5, 0.5, 0.224], ["Ga", 0.6667, 0.8333, 0.224], ["Ga", 0.5, 0.0, 0.224], ["Ga", 0.6667, 0.3333, 0.224], ["Ga", 0.8333, 0.6667, 0.224], ["Ga", 0.8333, 0.1667, 0.224], ["N", 0.1667, 0.6667, 0.2378], ["N", 0.3333, 1.0, 0.2378], ["N", 0.1667, 0.1667, 0.2378], ["N", 0.3333, 0.5, 0.2378], ["N", 0.5, 0.8333, 0.2378], ["N", 0.5, 0.3333, 0.2378], ["N", 0.6667, 0.6667, 0.2378], ["N", 0.8333, 1.0, 0.2378], ["N", 0.6667, 0.1667, 0.2378], ["N", 0.8333, 0.5, 0.2378], ["N", 0.0, 0.8333, 0.2378], ["N", 1.0, 0.3333, 0.2378], ["H", 0.3333, 1.0, 0.2598], ["H", 0.1667, 0.1667, 0.2598], ["H", 0.3333, 0.5, 0.2598], ["H", 0.5, 0.8333, 0.2598], ["H", 0.6667, 0.6667, 0.2598], ["H", 0.6667, 0.1667, 0.2598], ["H", 0.8333, 0.5, 0.2598], ["H", 0.0, 0.8333, 0.2598], ["H", 1.0, 0.3333, 0.2598], ["O", 0.3483, 0.1762, 0.9602], ["Ga", 0.4921, 0.1646, 0.9361], ["Ga", 0.0171, 0.3364, 0.665], ["O", 0.7995, 0.6351, 0.957], ["O", 0.2975, 0.311, 0.6896], ["O", 0.057, 0.105, 0.8322], ["O", 0.021, 0.8522, 0.8098], ["O", 0.2768, 0.5201, 0.8073], ["O", 0.8337, 0.1683, 0.9627], ["O", 0.5586, 0.3236, 0.7489], ["O", 0.1514, 0.309, 0.9619], ["O", 0.0027, 0.4949, 0.6448], ["Ga", 0.3086, 0.4801, 0.702], ["O", 0.0821, 0.2618, 0.7864], ["Ga", 0.6291, 0.6444, 0.6701], ["O", 0.0712, 0.3228, 0.8548], ["O", 0.001, 0.1732, 0.6894], ["Ga", 0.8319, 0.738, 0.8161], ["O", 0.8141, 0.8168, 0.9117], ["Ga", 0.6684, 0.3835, 0.714], ["Ga", 0.1183, 0.8369, 0.7224], ["O", 0.6622, 0.0335, 0.6898], ["O", 0.8017, 0.1402, 0.8139], ["Ga", 0.8222, 0.0682, 0.7096], ["O", 0.524, 0.6843, 0.8514], ["Ga", 0.157, 0.5795, 0.9391], ["O", 0.6672, 0.8328, 0.9615], ["Ga", 0.5008, 0.5162, 0.8326], ["Ga", 0.1966, 0.7, 0.6689], ["Ga", 0.8603, 0.4614, 0.8104], ["O", 0.5339, 0.0147, 0.6429], ["Ga", 0.8176, 0.7344, 0.7262], ["Ga", 0.489, 0.0194, 0.8827], ["O", 0.4441, 0.7255, 0.7581], ["O", 0.8732, 0.7441, 0.8554], ["Ga", 0.3499, 0.8234, 0.758], ["Sr", 0.9941, 0.486, 0.7324], ["O", 0.8136, 0.7503, 0.6861], ["O", 0.7311, 0.825, 0.8111], ["O", 0.4714, 0.8481, 0.9007], ["O", 0.8405, 0.2126, 0.6459], ["Ga", 0.8324, 0.478, 0.6586], ["O", 0.6682, 0.3292, 0.6425], ["O", 0.9874, 0.8657, 0.7395], ["O", 0.7508, 0.8928, 0.7255], ["O", 0.3263, 0.5028, 0.8938], ["O", 0.5265, 0.186, 0.804], ["O", 0.0775, 0.9773, 0.885], ["Ga", 0.6534, 0.5074, 0.7669], ["O", 0.2932, 0.816, 0.7965], ["Sr", 0.1333, 0.1554, 0.7416], ["O", 0.4603, 0.0072, 0.7441], ["Ga", 0.3379, 0.855, 0.9355], ["O", 0.7995, 0.5448, 0.7364], ["O", 0.643, 0.643, 0.7449], ["Ga", 0.0699, 0.9531, 0.8462], ["Ga", 0.4297, 0.4375, 0.9176], ["O", 0.5906, 0.6068, 0.9072], ["O", 0.3388, 0.7031, 0.645], ["Ga", 0.9879, 0.2935, 0.9448], ["O", 0.632, 0.7993, 0.6474], ["O", 0.258, 0.2666, 0.9117], ["O", 0.8022, 0.994, 0.8668], ["Ga", 0.3929, 0.1865, 0.8313], ["O", 0.0386, 0.0065, 0.9582], ["Ga", 0.1462, 0.3287, 0.893], ["O", 0.0454, 0.7063, 0.6911], ["Ga", 0.9256, 0.9882, 0.8953], ["O", 0.6074, 0.4698, 0.6887], ["O", 0.8445, 0.6384, 0.6421], ["O", 0.6552, 0.3108, 0.9599], ["O", 0.1352, 0.3013, 0.6419], ["O", 0.1945, 0.8324, 0.9617], ["O", 0.6149, 0.4843, 0.8571], ["Ga", 0.4583, 0.3304, 0.6679], ["O", 0.8669, 0.3715, 0.7782], ["O", 0.899, 0.1895, 0.7407], ["Sr", 0.6955, 0.0089, 0.927], ["Ga", 0.2222, 0.649, 0.8189], ["Ga", 0.3738, 0.5379, 0.773], ["Ga", 0.9033, 0.2266, 0.7792], ["Ga", 0.9828, 0.7992, 0.6631], ["O", 0.641, 0.1782, 0.9027], ["O", 0.3225, 0.1848, 0.6453], ["O", 0.2376, 0.0119, 0.7079], ["O", 0.812, 0.3731, 0.6919], ["O", 0.035, 0.5815, 0.8223], ["O", 0.1761, 0.7084, 0.9128], ["Ga", 0.1874, 0.1707, 0.9458], ["Ga", 0.4074, 0.0211, 0.7041], ["O", 0.4867, 0.6525, 0.6959], ["O", 0.5317, 0.1994, 0.6907], ["O", 0.9761, 0.161, 0.9108], ["O", 0.3626, 0.0112, 0.9117], ["O", 0.0677, 0.4194, 0.9141], ["Ga", 0.2005, 0.9193, 0.7981], ["Ga", 0.6676, 0.1746, 0.6653], ["O", 0.1767, 0.7339, 0.7429], ["O", 0.5116, 0.5099, 0.9566], ["O", 0.2833, 0.4386, 0.7411], ["O", 0.7743, 0.5644, 0.799], ["Ga", 0.4606, 0.1502, 0.7662], ["Ga", 0.6491, 0.1627, 0.8296], ["Ga", 0.1498, 0.1667, 0.6648], ["O", 0.507, 0.1799, 0.8592], ["O", 0.7963, 0.5154, 0.9003], ["Ga", 0.5106, 0.8576, 0.6646], ["O", 0.0056, 0.4717, 0.9624], ["O", 0.536, 0.3402, 0.914], ["O", 0.2717, 0.0708, 0.7736], ["Ga", 0.6528, 0.8705, 0.8405], ["O", 0.4974, 0.0064, 0.9576], ["O", 0.254, 0.0057, 0.8345], ["Ga", 0.3931, 0.6814, 0.8793], ["Ga", 0.6456, 0.3396, 0.8792], ["Ga", 0.7346, 0.6414, 0.8818], ["O", 0.1553, 0.4975, 0.6886], ["Sr", 0.0352, 0.8176, 0.9269], ["Ga", 0.7034, 0.4613, 0.9368], ["O", 0.1457, 0.8091, 0.6439], ["O", 0.5664, 0.9826, 0.8462], ["O", 0.5062, 0.498, 0.6443], ["O", 0.3685, 0.8453, 0.6905], ["O", 0.3287, 0.6785, 0.9571], ["Ga", 0.9191, 0.1407, 0.843], ["Ga", 0.1742, 0.3098, 0.8209], ["Ga", 0.5745, 0.7519, 0.7302], ["Sr", 0.0182, 0.5426, 0.874], ["O", 0.0273, 0.9828, 0.6477], ["Ga", 0.6734, 0.6986, 0.9415], ["O", 0.7728, 0.346, 0.844], ["O", 0.3448, 0.3256, 0.8329], ["O", 0.261, 0.6843, 0.8566], ["O", 0.507, 0.5073, 0.7918]]}, "structure_after_r2scan": {"lattice_angstrom": [[9.567, 5.524, 0.0], [-9.567, 5.524, 0.0], [0.0, 0.0, 46.385]], "sites_fractional": [["Ga", 0.0022, 0.5009, 0.6039], ["Ga", 0.166, 0.8328, 0.605], ["Ga", 0.0015, 0.9989, 0.6071], ["Ga", 0.1651, 0.3323, 0.6032], ["Ga", 0.333, 0.6708, 0.606], ["Ga", 0.3316, 0.1683, 0.606], ["Ga", 0.4995, 0.5012, 0.6052], ["Ga", 0.6628, 0.8314, 0.6075], ["Ga", 0.5017, 0.0022, 0.6038], ["Ga", 0.6644, 0.3317, 0.6026], ["Ga", 0.8331, 0.663, 0.6024], ["Ga", 0.8341, 0.1731, 0.607], ["N", 0.1669, 0.6674, 0.5907], ["N", 0.3329, 0.002, 0.592], ["N", 0.1644, 0.1639, 0.5911], ["N", 0.3328, 0.5027, 0.5919], ["N", 0.5009, 0.8339, 0.5912], ["N", 0.4975, 0.3336, 0.591], ["N", 0.6672, 0.6686, 0.5916], ["N", 0.8329, 0.0014, 0.5946], ["N", 0.6684, 0.1675, 0.5902], ["N", 0.8338, 0.4975, 0.59], ["N", 0.9989, 0.8341, 0.5911], ["N", 0.9993, 0.334, 0.5904], ["Ga", 0.1671, 0.6668, 0.5489], ["Ga", 0.3333, 0.0006, 0.5494], ["Ga", 0.1662, 0.1656, 0.5491], ["Ga", 0.3334, 0.501, 0.5494], ["Ga", 0.5003, 0.8331, 0.5493], ["Ga", 0.499, 0.3331, 0.549], ["Ga", 0.6664, 0.6674, 0.5492], ["Ga", 0.8333, 0.0002, 0.5506], ["Ga", 0.6675, 0.1666, 0.5487], ["Ga", 0.8338, 0.4995, 0.5482], ["Ga", 0.0004, 0.8343, 0.549], ["Ga", 0.9993, 0.3331, 0.5488], ["N", 0.0, 0.5, 0.5351], ["N", 0.1667, 0.8333, 0.5351], ["N", 0.0, 0.0, 0.5351], ["N", 0.1667, 0.3333, 0.5351], ["N", 0.3333, 0.6667, 0.5351], ["N", 0.3333, 0.1667, 0.5351], ["N", 0.5, 0.5, 0.5351], ["N", 0.6667, 0.8333, 0.5351], ["N", 0.5, 0.0, 0.5351], ["N", 0.6667, 0.3333, 0.5351], ["N", 0.8333, 0.6667, 0.5351], ["N", 0.8333, 0.1667, 0.5351], ["Ga", 0.0, 0.5, 0.4929], ["Ga", 0.1667, 0.8333, 0.4929], ["Ga", 0.0, 0.0, 0.4929], ["Ga", 0.1667, 0.3333, 0.4929], ["Ga", 0.3333, 0.6667, 0.4929], ["Ga", 0.3333, 0.1667, 0.4929], ["Ga", 0.5, 0.5, 0.4929], ["Ga", 0.6667, 0.8333, 0.4929], ["Ga", 0.5, 0.0, 0.4929], ["Ga", 0.6667, 0.3333, 0.4929], ["Ga", 0.8333, 0.6667, 0.4929], ["Ga", 0.8333, 0.1667, 0.4929], ["N", 0.1667, 0.6667, 0.4791], ["N", 0.3333, 1.0, 0.4791], ["N", 0.1667, 0.1667, 0.4791], ["N", 0.3333, 0.5, 0.4791], ["N", 0.5, 0.8333, 0.4791], ["N", 0.5, 0.3333, 0.4791], ["N", 0.6667, 0.6667, 0.4791], ["N", 0.8333, 1.0, 0.4791], ["N", 0.6667, 0.1667, 0.4791], ["N", 0.8333, 0.5, 0.4791], ["N", 0.0, 0.8333, 0.4791], ["N", 1.0, 0.3333, 0.4791], ["Ga", 0.1667, 0.6667, 0.4369], ["Ga", 0.3333, 1.0, 0.4369], ["Ga", 0.1667, 0.1667, 0.4369], ["Ga", 0.3333, 0.5, 0.4369], ["Ga", 0.5, 0.8333, 0.4369], ["Ga", 0.5, 0.3333, 0.4369], ["Ga", 0.6667, 0.6667, 0.4369], ["Ga", 0.8333, 1.0, 0.4369], ["Ga", 0.6667, 0.1667, 0.4369], ["Ga", 0.8333, 0.5, 0.4369], ["Ga", 0.0, 0.8333, 0.4369], ["Ga", 1.0, 0.3333, 0.4369], ["N", 0.0, 0.5, 0.4231], ["N", 0.1667, 0.8333, 0.4231], ["N", 0.0, 0.0, 0.4231], ["N", 0.1667, 0.3333, 0.4231], ["N", 0.3333, 0.6667, 0.4231], ["N", 0.3333, 0.1667, 0.4231], ["N", 0.5, 0.5, 0.4231], ["N", 0.6667, 0.8333, 0.4231], ["N", 0.5, 0.0, 0.4231], ["N", 0.6667, 0.3333, 0.4231], ["N", 0.8333, 0.6667, 0.4231], ["N", 0.8333, 0.1667, 0.4231], ["Ga", 0.0, 0.5, 0.3809], ["Ga", 0.1667, 0.8333, 0.3809], ["Ga", 0.0, 0.0, 0.3809], ["Ga", 0.1667, 0.3333, 0.3809], ["Ga", 0.3333, 0.6667, 0.3809], ["Ga", 0.3333, 0.1667, 0.3809], ["Ga", 0.5, 0.5, 0.3809], ["Ga", 0.6667, 0.8333, 0.3809], ["Ga", 0.5, 0.0, 0.3809], ["Ga", 0.6667, 0.3333, 0.3809], ["Ga", 0.8333, 0.6667, 0.3809], ["Ga", 0.8333, 0.1667, 0.3809], ["N", 0.1667, 0.6667, 0.3671], ["N", 0.3333, 1.0, 0.3671], ["N", 0.1667, 0.1667, 0.3671], ["N", 0.3333, 0.5, 0.3671], ["N", 0.5, 0.8333, 0.3671], ["N", 0.5, 0.3333, 0.3671], ["N", 0.6667, 0.6667, 0.3671], ["N", 0.8333, 1.0, 0.3671], ["N", 0.6667, 0.1667, 0.3671], ["N", 0.8333, 0.5, 0.3671], ["N", 0.0, 0.8333, 0.3671], ["N", 1.0, 0.3333, 0.3671], ["H", 0.3333, 1.0, 0.3451], ["H", 0.1667, 0.1667, 0.3451], ["H", 0.3333, 0.5, 0.3451], ["H", 0.5, 0.8333, 0.3451], ["H", 0.6667, 0.6667, 0.3451], ["H", 0.6667, 0.1667, 0.3451], ["H", 0.8333, 0.5, 0.3451], ["H", 0.0, 0.8333, 0.3451], ["H", 1.0, 0.3333, 0.3451], ["Ga", 0.0019, 0.4986, 0.0019], ["Ga", 0.1718, 0.8349, 0.0002], ["Ga", 0.0043, 0.0009, 0.9979], ["Ga", 0.1658, 0.3324, 0.0022], ["Ga", 0.3341, 0.67, 0.9978], ["Ga", 0.338, 0.1673, 0.0005], ["Ga", 0.4981, 0.4992, 0.9973], ["Ga", 0.6672, 0.8349, 0.0008], ["Ga", 0.4998, 0.0011, 0.9984], ["Ga", 0.6664, 0.3298, 0.0], ["Ga", 0.8295, 0.6622, 0.9992], ["Ga", 0.8334, 0.1661, 0.0018], ["N", 0.1684, 0.6662, 0.0142], ["N", 0.3368, 0.0023, 0.0143], ["N", 0.1697, 0.1658, 0.0139], ["N", 0.3348, 0.5027, 0.0124], ["N", 0.4991, 0.8348, 0.0131], ["N", 0.5026, 0.337, 0.0133], ["N", 0.6649, 0.6645, 0.0131], ["N", 0.8378, 0.9997, 0.0136], ["N", 0.6649, 0.1645, 0.0141], ["N", 0.8327, 0.4985, 0.0131], ["N", 0.9982, 0.8301, 0.0121], ["N", 0.0002, 0.3319, 0.0156], ["Ga", 0.1677, 0.6669, 0.0559], ["Ga", 0.3344, 0.0005, 0.0559], ["Ga", 0.1669, 0.1659, 0.0559], ["Ga", 0.3344, 0.5014, 0.0552], ["Ga", 0.4992, 0.8338, 0.0554], ["Ga", 0.5002, 0.3343, 0.0555], ["Ga", 0.6661, 0.6658, 0.0554], ["Ga", 0.8346, 0.9999, 0.0557], ["Ga", 0.6656, 0.1659, 0.056], ["Ga", 0.833, 0.4999, 0.0557], ["Ga", 0.9996, 0.833, 0.055], ["Ga", 0.0, 0.3331, 0.0568], ["N", 0.0, 0.5, 0.0698], ["N", 0.1667, 0.8333, 0.0698], ["N", 0.0, 0.0, 0.0698], ["N", 0.1667, 0.3333, 0.0698], ["N", 0.3333, 0.6667, 0.0698], ["N", 0.3333, 0.1667, 0.0698], ["N", 0.5, 0.5, 0.0698], ["N", 0.6667, 0.8333, 0.0698], ["N", 0.5, 0.0, 0.0698], ["N", 0.6667, 0.3333, 0.0698], ["N", 0.8333, 0.6667, 0.0698], ["N", 0.8333, 0.1667, 0.0698], ["Ga", 0.0, 0.5, 0.112], ["Ga", 0.1667, 0.8333, 0.112], ["Ga", 0.0, 0.0, 0.112], ["Ga", 0.1667, 0.3333, 0.112], ["Ga", 0.3333, 0.6667, 0.112], ["Ga", 0.3333, 0.1667, 0.112], ["Ga", 0.5, 0.5, 0.112], ["Ga", 0.6667, 0.8333, 0.112], ["Ga", 0.5, 0.0, 0.112], ["Ga", 0.6667, 0.3333, 0.112], ["Ga", 0.8333, 0.6667, 0.112], ["Ga", 0.8333, 0.1667, 0.112], ["N", 0.1667, 0.6667, 0.1258], ["N", 0.3333, 1.0, 0.1258], ["N", 0.1667, 0.1667, 0.1258], ["N", 0.3333, 0.5, 0.1258], ["N", 0.5, 0.8333, 0.1258], ["N", 0.5, 0.3333, 0.1258], ["N", 0.6667, 0.6667, 0.1258], ["N", 0.8333, 1.0, 0.1258], ["N", 0.6667, 0.1667, 0.1258], ["N", 0.8333, 0.5, 0.1258], ["N", 0.0, 0.8333, 0.1258], ["N", 1.0, 0.3333, 0.1258], ["Ga", 0.1667, 0.6667, 0.168], ["Ga", 0.3333, 1.0, 0.168], ["Ga", 0.1667, 0.1667, 0.168], ["Ga", 0.3333, 0.5, 0.168], ["Ga", 0.5, 0.8333, 0.168], ["Ga", 0.5, 0.3333, 0.168], ["Ga", 0.6667, 0.6667, 0.168], ["Ga", 0.8333, 1.0, 0.168], ["Ga", 0.6667, 0.1667, 0.168], ["Ga", 0.8333, 0.5, 0.168], ["Ga", 0.0, 0.8333, 0.168], ["Ga", 1.0, 0.3333, 0.168], ["N", 0.0, 0.5, 0.1818], ["N", 0.1667, 0.8333, 0.1818], ["N", 0.0, 0.0, 0.1818], ["N", 0.1667, 0.3333, 0.1818], ["N", 0.3333, 0.6667, 0.1818], ["N", 0.3333, 0.1667, 0.1818], ["N", 0.5, 0.5, 0.1818], ["N", 0.6667, 0.8333, 0.1818], ["N", 0.5, 0.0, 0.1818], ["N", 0.6667, 0.3333, 0.1818], ["N", 0.8333, 0.6667, 0.1818], ["N", 0.8333, 0.1667, 0.1818], ["Ga", 0.0, 0.5, 0.224], ["Ga", 0.1667, 0.8333, 0.224], ["Ga", 0.0, 0.0, 0.224], ["Ga", 0.1667, 0.3333, 0.224], ["Ga", 0.3333, 0.6667, 0.224], ["Ga", 0.3333, 0.1667, 0.224], ["Ga", 0.5, 0.5, 0.224], ["Ga", 0.6667, 0.8333, 0.224], ["Ga", 0.5, 0.0, 0.224], ["Ga", 0.6667, 0.3333, 0.224], ["Ga", 0.8333, 0.6667, 0.224], ["Ga", 0.8333, 0.1667, 0.224], ["N", 0.1667, 0.6667, 0.2378], ["N", 0.3333, 1.0, 0.2378], ["N", 0.1667, 0.1667, 0.2378], ["N", 0.3333, 0.5, 0.2378], ["N", 0.5, 0.8333, 0.2378], ["N", 0.5, 0.3333, 0.2378], ["N", 0.6667, 0.6667, 0.2378], ["N", 0.8333, 1.0, 0.2378], ["N", 0.6667, 0.1667, 0.2378], ["N", 0.8333, 0.5, 0.2378], ["N", 0.0, 0.8333, 0.2378], ["N", 1.0, 0.3333, 0.2378], ["H", 0.3333, 1.0, 0.2598], ["H", 0.1667, 0.1667, 0.2598], ["H", 0.3333, 0.5, 0.2598], ["H", 0.5, 0.8333, 0.2598], ["H", 0.6667, 0.6667, 0.2598], ["H", 0.6667, 0.1667, 0.2598], ["H", 0.8333, 0.5, 0.2598], ["H", 0.0, 0.8333, 0.2598], ["H", 1.0, 0.3333, 0.2598], ["O", 0.3484, 0.1817, 0.9602], ["Ga", 0.4926, 0.1718, 0.9362], ["Ga", 0.016, 0.3419, 0.6653], ["O", 0.7996, 0.6408, 0.9573], ["O", 0.2941, 0.3169, 0.6902], ["O", 0.0542, 0.1157, 0.8334], ["O", 0.0164, 0.865, 0.8091], ["O", 0.2688, 0.5301, 0.8069], ["O", 0.8329, 0.1727, 0.9627], ["O", 0.56, 0.3345, 0.7495], ["O", 0.1494, 0.3121, 0.9622], ["O", 0.002, 0.4992, 0.6449], ["Ga", 0.3064, 0.4865, 0.7026], ["O", 0.078, 0.269, 0.787], ["Ga", 0.625, 0.6487, 0.6706], ["O", 0.0688, 0.3336, 0.8553], ["O", 0.9982, 0.1803, 0.69], ["Ga", 0.8268, 0.7532, 0.8151], ["O", 0.8162, 0.8236, 0.9121], ["Ga", 0.6695, 0.3958, 0.7146], ["Ga", 0.1161, 0.8459, 0.7225], ["O", 0.6589, 0.0426, 0.6905], ["O", 0.7997, 0.1524, 0.8146], ["Ga", 0.8199, 0.0783, 0.71], ["O", 0.522, 0.6938, 0.8511], ["Ga", 0.1569, 0.5847, 0.9395], ["O", 0.6671, 0.8386, 0.9616], ["Ga", 0.5, 0.5251, 0.8331], ["Ga", 0.1956, 0.708, 0.6691], ["Ga", 0.8576, 0.4749, 0.811], ["O", 0.5322, 0.0182, 0.6429], ["Ga", 0.8159, 0.747, 0.7265], ["Ga", 0.4869, 0.0284, 0.8828], ["O", 0.4413, 0.7355, 0.7583], ["O", 0.8645, 0.7621, 0.8546], ["Ga", 0.3481, 0.834, 0.7586], ["Sr", 0.993, 0.4973, 0.7329], ["O", 0.8104, 0.7547, 0.6863], ["O", 0.7265, 0.8407, 0.8103], ["O", 0.4697, 0.8559, 0.9008], ["O", 0.8383, 0.2177, 0.6463], ["Ga", 0.8331, 0.4838, 0.6588], ["O", 0.6689, 0.3351, 0.6427], ["O", 0.9868, 0.8771, 0.7395], ["O", 0.7486, 0.9014, 0.7251], ["O", 0.3255, 0.5108, 0.8935], ["O", 0.5234, 0.195, 0.8044], ["O", 0.0764, 0.9833, 0.8851], ["Ga", 0.6515, 0.5184, 0.7672], ["O", 0.2891, 0.8273, 0.7967], ["Sr", 0.1303, 0.1646, 0.7421], ["O", 0.4573, 0.0175, 0.7447], ["Ga", 0.3382, 0.8612, 0.9356], ["O", 0.7986, 0.5572, 0.737], ["O", 0.6435, 0.6572, 0.7461], ["Ga", 0.0645, 0.961, 0.8462], ["Ga", 0.43, 0.4472, 0.9176], ["O", 0.5892, 0.6175, 0.9073], ["O", 0.336, 0.7087, 0.6451], ["Ga", 0.9874, 0.298, 0.9449], ["O", 0.6281, 0.8025, 0.6477], ["O", 0.259, 0.2754, 0.912], ["O", 0.7991, 0.0021, 0.8673], ["Ga", 0.3889, 0.1948, 0.8317], ["O", 0.0397, 0.0124, 0.9583], ["Ga", 0.1466, 0.3359, 0.893], ["O", 0.0444, 0.7143, 0.6915], ["Ga", 0.9241, 0.9941, 0.8951], ["O", 0.6006, 0.4765, 0.6901], ["O", 0.8437, 0.643, 0.6423], ["O", 0.6552, 0.3165, 0.9599], ["O", 0.1323, 0.305, 0.6421], ["O", 0.1952, 0.8385, 0.9619], ["O", 0.6143, 0.4948, 0.8576], ["Ga", 0.4553, 0.3347, 0.6688], ["O", 0.8667, 0.3843, 0.7791], ["O", 0.8932, 0.1986, 0.7413], ["Sr", 0.6944, 0.0147, 0.9271], ["Ga", 0.2173, 0.6603, 0.8192], ["Ga", 0.3714, 0.5485, 0.7736], ["Ga", 0.9005, 0.2375, 0.7797], ["Ga", 0.9801, 0.8042, 0.6633], ["O", 0.6387, 0.1858, 0.9028], ["O", 0.3204, 0.1909, 0.6457], ["O", 0.2369, 0.02, 0.7081], ["O", 0.8116, 0.3851, 0.6928], ["O", 0.031, 0.5968, 0.8235], ["O", 0.1759, 0.714, 0.9132], ["Ga", 0.188, 0.1771, 0.9458], ["Ga", 0.4064, 0.029, 0.7044], ["O", 0.4835, 0.6586, 0.6964], ["O", 0.5295, 0.2072, 0.6907], ["O", 0.976, 0.1668, 0.9108], ["O", 0.3617, 0.0184, 0.912], ["O", 0.0689, 0.4255, 0.9145], ["Ga", 0.1964, 0.9309, 0.798], ["Ga", 0.6639, 0.1791, 0.6651], ["O", 0.1751, 0.7441, 0.7432], ["O", 0.5122, 0.5163, 0.9567], ["O", 0.2833, 0.4473, 0.7417], ["O", 0.7699, 0.5759, 0.7996], ["Ga", 0.4586, 0.1616, 0.7665], ["Ga", 0.6464, 0.1739, 0.8299], ["Ga", 0.1482, 0.1721, 0.6651], ["O", 0.5033, 0.1896, 0.8596], ["O", 0.7969, 0.5266, 0.9002], ["Ga", 0.5066, 0.861, 0.6647], ["O", 0.0055, 0.4757, 0.9626], ["O", 0.537, 0.3501, 0.9142], ["O", 0.2705, 0.0853, 0.7742], ["Ga", 0.6501, 0.8812, 0.8406], ["O", 0.4971, 0.0116, 0.9579], ["O", 0.2495, 0.0143, 0.8346], ["Ga", 0.3917, 0.6899, 0.8793], ["Ga", 0.6437, 0.3502, 0.8793], ["Ga", 0.7345, 0.6536, 0.8819], ["O", 0.1533, 0.5031, 0.6892], ["Sr", 0.0375, 0.8258, 0.927], ["Ga", 0.7052, 0.4679, 0.9369], ["O", 0.1434, 0.8137, 0.644], ["O", 0.5648, 0.9937, 0.8466], ["O", 0.5055, 0.5014, 0.6446], ["O", 0.3667, 0.8527, 0.6906], ["O", 0.3279, 0.683, 0.9575], ["Ga", 0.9155, 0.1509, 0.8437], ["Ga", 0.1712, 0.3197, 0.8213], ["Ga", 0.5719, 0.7612, 0.7305], ["Sr", 0.0183, 0.5464, 0.8747], ["O", 0.0259, 0.988, 0.648], ["Ga", 0.6742, 0.7049, 0.9417], ["O", 0.7699, 0.3568, 0.8445], ["O", 0.3421, 0.3359, 0.8334], ["O", 0.2596, 0.6929, 0.8568], ["O", 0.5036, 0.5171, 0.7923]]}, "definitions": "The barrier for holes is the channel's valence edge less the insulator's, and that for electrons is the insulator's conduction edge less the channel's. By our own rule, the glass's valence edge passes over one filled level for every 20 anions, which in oxides usually puts it 0.2 to 0.7 eV under the highest, and with nitrogen can put it further. Its conduction edge passes over up to as many empty levels that are spread over fewer than ten atoms.", "run_times": ["r²SCAN and HSE06 on the channel's crystal (4 atoms): 11 s on 16 vCPUs (Intel Xeon).", "melt, quench and vibrations of the glass with PET-MAD, 6 runs (120 atoms): 3,302 to 3,759 s each on 4 vCPUs (AMD EPYC).", "r²SCAN relaxation of the glass in the DFT code, 6 runs (120 atoms): 122 to 417 s each on 16 vCPUs (AMD EPYC, Intel Xeon).", "levels of the glass in the DFT code, once with HSE06 and twice with dielectric-dependent PBE0, 6 runs (120 atoms): 398 to 7,417 s each on 16 vCPUs (AMD EPYC, Intel Xeon).", "melt and quench of the insulator on the channel with PET-MAD, 10 runs (302 atoms): 1,007 to 2,652 s each on 16 vCPUs (AMD EPYC, Intel Xeon).", "r²SCAN relaxation of the stack in the DFT code, 10 runs (392 atoms): 296 to 719 s each on 16 vCPUs (AMD EPYC, Intel Xeon)."]}